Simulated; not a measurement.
{"formula": "Sr3Ga2P4", "space_group": "C2/c", "property": "point defect", "of": {"defect": "Li on Sr's site", "site": ["Sr", "4e", 0, 0.1003, 0.25]}, "method": {"name": "DD-RSH-CAM supercell at one k-point, with the atoms held where r²SCAN left them after a search in PBEsol, and corrected for its size", "program": "VASP 6.6.1, with our DFT code for the band gap and the permittivities, and pydefect 0.10.1 for the correction", "known_error": "Four deep acceptors' levels were 0.4 to 1.2 eV deeper than measured."}, "notes": ["Charges from +1 to −1 were calculated, in a supercell of 54 atoms whose images lie 10.2 Å apart. There, at one mean-value k-point, away from Γ, VASP relaxed eleven defect structures with PBEsol, and then, with r²SCAN, the best at each charge that the defect held. A relaxation stops, often at its first step in the second functional, once it is predicted to gain under 4 meV more in the first or 8 meV in the second, and that gain is counted. One that runs out of steps may have up to 50 meV left. The size correction (after Kumagai and Oba) uses a static permittivity of 14.8 to 18.5 by axis. Of two sites it is on the one that is lowest at a charge of −1, by 0.01 eV in PBEsol. Its other charges were started only there, and on another site its levels may differ.", "This Li has no valence electron left to give once the defect's charge is −1, so at +1 the further holes are on the host's atoms. Only the nearest neighbours are listed, so longer bonds may be left out.", "The remaining notes are on the crystal's structure and ground state.", "The gap in r²SCAN is typically 20 to 30% too narrow, by our tests."], "caution": "The crystal's structure or ground state is in some doubt; see the notes after the results.", "values": {"host_band_gap_eV": 1.94, "stable_charges": [1, -1], "transition_levels": [{"charges": "+1/-1", "above_valence_band_eV": 0.42, "below_conduction_band_eV": 1.53}]}, "structure": {"cell": {"a": 13.201, "b": 10.219, "c": 6.661, "beta": 90.41}, "sites": [["Sr", "4e", 0, 0.1003, 0.25], ["Sr", "8f", 0.1235, 0.3712, 0.5393], ["Ga", "8f", 0.2037, 0.1205, 0.9174], ["P", "8f", 0.1194, 0.3231, 0.0224], ["P", "8f", 0.1581, 0.0817, 0.5757]], "relaxed_in": "r²SCAN", "starting_structure": "a calculated one from the Materials Project"}, "ground_state": {"method": "r²SCAN", "program": "our DFT code", "energy_above_hull_meV_per_atom": 0, "magnetic_order": "none"}, "notes_on_the_results": {"notes": ["VASP then ran DD-RSH-CAM on three of the defect's structures and on the perfect cell, with the atoms held. Those are the states that were stable in r²SCAN or might become so, and the hybrid hasn't tested any other charge. The valence-band top is the perfect cell's highest level, moved by r²SCAN's step from its k-point to the true top, and the gap of 1.9 eV is DD-RSH-CAM's by our DFT code. DD-RSH-CAM's share of exact exchange falls from 100% at short range to 12% at long range, which is the inverse of the crystal's electronic permittivity, and is half way between at 0.4 Å.", "As the Fermi level rises through the gap, the defect's charge goes from +1 to −1. (+1/−1) lies 0.42 eV above the valence-band top and 1.53 eV below the conduction-band bottom. It takes more than one electron at once (negative U), and there the charge 0 lies 0.40 eV higher by a hydrogen-like estimate.", "Counting from the valence-band top, the study from r²SCAN's energies, in HSE06's gap of 1.8 eV, has (+1/−1) at 0.31 eV. That puts (+1/−1) 1.46 eV below HSE06's conduction-band bottom.", "At a charge of −1, it has 4 P at 2.68 to 2.98 Å and 2 Ga at 3.49 Å, where Sr had 6 P at 3.01 to 3.16 Å and 2 Ga at 3.50 Å (of which 2 P are now 3.56 to 3.59 Å away), and lies 0.4 Å off the site. At a charge of +1, it has 5 P at 2.57 to 3.10 Å and 1 Ga at 3.13 Å, where Sr had 6 P at 3.01 to 3.16 Å and 2 Ga at 3.50 Å (of which 1 Ga is now 3.98 Å away and 1 P is now 3.69 Å away), and lies 0.5 Å off the site, and one P atom has moved 1.1 Å towards the defect's site, and two P have formed a bond of 2.25 Å.", "The remaining notes are on the crystal's structure and ground state.", "Learned potentials relaxed some other structures of this formula and put them higher, and DFT didn't calculate them, so one may still be lower."]}, "run_times": {"this_property": ["Our DFT code, r²SCAN DFPT permittivity and Born charges with their ground state (18 atoms, 32 k-points, further k-points of its own for the field's response): 2.0 min on 16 vCPUs (AMD EPYC).", "Our DFT code, RPA@r²SCAN dielectric matrix at one q-point with its ground state (18 atoms, 2 k-points, 1,874 empty bands, 150 eV screening cutoff): 79 s on 16 vCPUs (AMD EPYC).", "Our DFT code, DD-RSH-CAM single point (18 atoms, 36 k-points): 64 s on 32 vCPUs (AMD EPYC).", "Our DFT code, DD-RSH-CAM's screened stand-in single point with band energies (18 atoms, 36 k-points, bands at 4 k-points): 3.6 min on 32 vCPUs (AMD EPYC).", "Our DFT code, r²SCAN single point (18 atoms, 24 k-points): 11 s on 4 vCPUs (AMD EPYC).", "Our DFT code, HSE06 single point with band energies (18 atoms, 36 k-points, bands at 4 k-points): 2.8 min on 32 vCPUs (AMD EPYC).", "Our DFT code, r²SCAN single point with band energies (18 atoms, 50 k-points, bands at 4 k-points): 15 s on 4 vCPUs (AMD EPYC).", "Our DFT code, r²SCAN DFPT Γ-point phonons, permittivity and Born charges with their ground state (18 atoms, 32 k-points, further k-points of its own for the field's response): 2.4 min on 16 vCPUs (AMD EPYC).", "pydefect, finite-size charge corrections, 12 runs: 2 to 3 s each on 4 vCPUs (AMD EPYC), summing to 29 s.", "Its runs, timed or not, include those on the perfect crystal, and the semilocal search for the defect's structures."]}}